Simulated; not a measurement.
{"formula": "RbGdHgS3", "space_group": "Cmcm", "property": "relaxed structure and formation energy", "method": {"name": "r²SCAN+rVV10", "program": "dft"}, "notes": ["A learned potential took the relaxation's first steps, and DFT finished it. No distortion of lower symmetry was looked for, except any that an order of spins or orbitals brings, so the crystal may be unstable against one.", "The values with spin–orbit coupling rest on a further run, with no atom moved and the spins started along c. All the others leave it out.", "The hull is built from a list of measured and predicted phases of these elements, in the same method. Most of those were relaxed by a learned potential and then loosely by DFT, which in a few left the potential's cell as it was.", "A label such as S1 counts that element's sites, in the structure's order.", "Our list of phases has no other structure of this formula, so none was compared.", "Its gap is called direct or indirect in the zone of the magnetic cell, which is twice as large as the crystal's primitive cell and folds its bands.", "The gap in r²SCAN+rVV10 is typically 20 to 30% too narrow, by our tests.", "r²SCAN+rVV10 can choose the wrong magnetic order, or give one to a crystal that really has none."], "structure": {"cell": {"a": 4.13, "b": 14.609, "c": 10.701}, "sites": [["Rb", "4c", 0, 0.2624, 0.25], ["Gd", "4a", 0, 0, 0], ["Hg", "4c", 0, 0.5536, 0.25], ["S", "4c", 0, 0.9399, 0.25], ["S", "8f", 0, 0.3737, 0.5425]], "relaxed_in": "r²SCAN+rVV10", "before_relaxation": {"source": "a calculated one, made by putting other elements into a structure from the Materials Project or the Crystallography Open Database and relaxing it with the learned potential PET-OMat", "space_group": "Cmcm", "cell": {"a": 4.215, "b": 15.203, "c": 10.819}, "sites": [["Rb", "4c", 0, 0.266, 0.25], ["Gd", "4a", 0, 0, 0], ["Hg", "4c", 0, 0.5531, 0.25], ["S", "4c", 0, 0.9427, 0.25], ["S", "8f", 0, 0.3799, 0.5412]]}}, "values": {"formation_energy_eV_per_atom": -1.482, "energy_above_hull_meV_per_atom": 24, "cohesive_energy_eV_per_atom": 4.0, "band_gap_eV": 2.29, "gap_is_direct": true, "least_direct_gap_eV": 2.29, "density_g_per_cm3": 5.55, "volume_Å3_per_atom": 26.9, "magnetic_order": "antiferromagnetic", "kind_of_order_is_decided_in_this_method": true, "net_moment_μB_per_formula_unit": 0.0, "formation_energy_with_spin_orbit_eV_per_atom": -1.491, "band_gap_with_spin_orbit_eV": 2.25, "dimensions_of_bonding": 3, "is_polar": false, "nearest_neighbours_Å": {"Hg–S": 2.46, "Gd–S": 2.81, "Rb–S": 3.31}, "neighbours": {"Rb": "8 S (2 at 3.31, 2 at 3.53 and 4 at 3.63 Å)", "Gd": "6 S (4 at 2.81 and 2 at 2.82 Å) [GdS₆ octahedron, angles 85 to 95°]", "Hg": "4 S (2 at 2.46 and 2 at 2.65 Å) [HgS₄ tetrahedron, angles 102 to 129°]", "S1": "2 Hg at 2.65 Å, 2 Gd at 2.82 Å and 2 Rb at 3.31 Å", "S2": "1 Hg at 2.46 Å, 2 Gd at 2.81 Å and 3 Rb (1 at 3.53 and 2 at 3.63 Å)"}, "shortest_distances_of_other_pairs_Å": {"Gd–Hg": 3.47, "Rb–Hg": 3.68}, "lowest_mixture_of_other_formulas": [{"formula": "RbGdS2", "space_group": "R-3m", "share_of_atoms": 0.667, "formation_energy_eV_per_atom": -2.139, "structure_is_from": "the Materials Project"}, {"formula": "HgS", "space_group": "P3_221", "share_of_atoms": 0.333, "formation_energy_eV_per_atom": -0.242, "structure_is_from": "the Materials Project"}], "energy_above_that_mixture_meV_per_atom": 24}, "notes_on_the_results": {"notes": ["Through its 6 S, Gd shares edges with 2 Gd and 4 Hg, and corners with 2 Gd (Gd–S–Gd 144°). Through its 4 S, Hg shares edges with 4 Gd, and corners with 2 Hg (Hg–S–Hg 102°). That count leaves out Rb.", "The formation energy is relative to bcc Rb, ferromagnetic hcp Gd, solid Hg and orthorhombic S₈."], "on_the_method": {"known_error": "On compounds with a large volume per atom in our tests, it missed measured formation enthalpies by 0.06 eV per atom and volumes by 1.7% on average. Its competing phases and elements may have used any of our builds. Put on one zero, their energies agreed within 0.13 meV per atom in nine of ten, but about one magnetic run in fifty ended in another state."}}, "run_times": {"relaxation_and_ground_state": ["r²SCAN+rVV10 single point, 3 runs (12 atoms, 48 k-points, spin-polarised): from 26 s (light settings) to 38 s on 4 vCPUs (Intel Xeon), summing to 92 s.", "r²SCAN+rVV10 single point, 10 runs (spin-polarised): from 12 s (24 atoms, 24 k-points, light settings) to 54 s (24 atoms, 72 k-points) on 16 vCPUs (Intel Xeon), summing to 3.2 min.", "r²SCAN+rVV10 relaxation (12 atoms, 48 k-points, spin-polarised, 6 steps): 16 s on 16 vCPUs (Intel Xeon).", "r²SCAN+rVV10 single point with band energies, 3 runs (24 atoms, spin-polarised): from 28 s (12 k-points, bands at 12 k-points) to 72 s (72 k-points, bands at 68 k-points) on 16 vCPUs (Intel Xeon), summing to 2.5 min.", "r²SCAN+rVV10+SOC single point with band energies (24 atoms, 12 k-points, bands at 12 k-points): 63 s on 16 vCPUs (Intel Xeon).", "Together these used 2.0 vCPU-hours."]}}